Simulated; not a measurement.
{"formula": "Sc2Bi", "space_group": "I4/mmm", "property": "magnetic moments under pressure", "method": {"name": "r²SCAN, from cells of slightly less and more volume with the shape and atoms relaxed, at 0 K", "program": "dft", "known_error": "In our tests of r²SCAN on three strongly magnetic metals, the net moment's fall with pressure was within 12% of the measured one in two of them, but three times too small in YFe₂, and in 29 crystals whose d ln m/d ln V was 1 or more, another meta-GGA found no magnetic order in half, and typically differed by a factor of two in the rest."}, "notes": ["The values leave out spin–orbit coupling.", "The remaining notes are on the crystal's structure and ground state.", "r²SCAN can give a metal moments that are too large, or that the real one lacks, and can choose the wrong order."], "caution": "The crystal's structure or ground state is in some doubt; see the notes after the results.", "values": {"log_moment_slope_with_log_volume": 1.58, "hydrostatic_bulk_modulus_GPa": 62.8}, "structure": {"cell": {"a": 4.334, "c": 15.874}, "sites": [["Sc", "4c", 0, 0.5, 0], ["Sc", "4e", 0, 0, 0.1703], ["Bi", "4e", 0, 0, 0.3593]], "relaxed_in": "r²SCAN", "starting_structure": "a calculated one from the Open Quantum Materials Database"}, "ground_state": {"method": "r²SCAN", "program": "dft", "energy_above_hull_meV_per_atom": 29, "magnetic_order": "ferromagnetic"}, "notes_on_the_results": {"notes": ["With 2% less and more volume (steps of 0.02 in ln V), and the shape and atoms relaxed, in the same magnetic order, the pressure changes by +1.30 and −1.21 GPa, which is a bulk modulus of 62.8 GPa. Each 1% of volume changes a by 0.43% and c by 0.13%.", "The integral of the spin density's size, which is 0.60 μB per atom, changes by −3.39% when squeezed and by +2.94% when stretched, so d ln m/d ln V is 1.58. The net moment changes by −0.052 and +0.044 μB per formula unit.", "The remaining notes are on the crystal's structure and ground state.", "The crystal lies 29 meV per atom above another structure of this formula, one built by analogy with a form of Sc₂Sb, in space group P4/nmm."]}, "run_times": {"this_property": ["r²SCAN relaxation in a fixed cell, 5 runs (6 atoms, 576 k-points, spin-polarised): from 10 s (1 step) to 20 s (4 steps) on 16 vCPUs (Intel Xeon), summing to 73 s."]}}